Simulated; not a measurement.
{"formula": "HfZrSb", "space_group": "P4/nmm", "property": "plasma frequency and Fermi velocity", "method": {"name": "r²SCAN", "program": "The DFT code and BoltzTraP2 26.3.1", "known_error": "In our tests on 28 metals, its plasma frequencies missed the measured ones by 13% in the median and were mostly too high, most of all in the magnets Fe and FeSn, at 1.7 and 2.6 times the measured."}, "notes": ["BoltzTraP2 interpolated the bands from 369 irreducible k-points. The sums over the Fermi surface are at 300 K, without spin–orbit coupling. The plasma frequency is Drude's, unscreened. All electrons are taken to have one mean free path λ, which isn't calculated. Correlations that make electrons heavier are left out."], "values": {"plasma_frequency_eV": 4.03, "rms_fermi_velocity_1e5_m_per_s": 4.72, "resistivity_times_mean_free_path_1e-16_ohm_m2": 15.8, "lowest_plasma_frequency_eV": 2.49, "highest_plasma_frequency_eV": 4.61, "resistivity_times_mean_free_path_along_best_axis_1e-16_ohm_m2": 12.6, "resistivity_times_mean_free_path_along_worst_axis_1e-16_ohm_m2": 32.1}, "structure": {"origin_choice": 2, "cell": {"a": 4.079, "c": 8.041}, "sites": [["Hf", "2a", 0.75, 0.25, 0], ["Zr", "2c", 0.25, 0.25, 0.3636], ["Sb", "2c", 0.25, 0.25, 0.7301]], "relaxed_in": "r²SCAN", "starting_structure": "a calculated one from the Alexandria database"}, "ground_state": {"method": "r²SCAN", "program": "dft", "energy_above_hull_meV_per_atom": 15, "magnetic_order": "none"}, "notes_on_the_results": {"notes": ["The plasma frequency is 4.61 eV in the ab plane and 2.49 along c, with a root mean square of 4.03. On their own k-mesh, these sums have 0.62 states per eV and atom at the Fermi level.", "The resistivity times λ is 12.6 × 10⁻¹⁶ Ω m² in the ab plane and 32.1 along c, with a harmonic mean of 15.8.", "The remaining notes are on the crystal's structure and ground state.", "Another structure of this formula, one from Alexandria in space group Pnma, lies 11 meV per atom below the crystal."]}, "run_times": {"this_property": ["r²SCAN single point with band energies, 2 runs (6 atoms, 384 k-points): 13 s (bands at 65 k-points) and 15 s (bands at 160 k-points) on 4 vCPUs (Intel Xeon).", "r²SCAN single point with band energies, 3 runs (6 atoms, 384 k-points): from 7 s (bands at 369 k-points) to 10 s (bands at 320 k-points) on 16 vCPUs (AMD EPYC), summing to 25 s.", "BoltzTraP2, band interpolation and Boltzmann transport, 3 runs (6 atoms, 6 bands): from 4 s (65 irreducible k-points) to 4 s (369 irreducible k-points) on 4 vCPUs (AMD EPYC), summing to 12 s.", "Together these used 9.3 vCPU-minutes."]}}